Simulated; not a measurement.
{"material": "amorphous Hf₇₂Si₂₈ oxide", "nominal_atomic_percent": {"Hf": 24.0, "O": 66.67, "Si": 9.33}, "how_its_cells_were_made": "The learned potential PET-MAD-S 1.6 cooled 6 melts of about 100 atoms (starting temperature 4200 to 4500 K) at 93 to 98 K/ps, with its pressure corrected to DFT's, to 45% of their starting temperature, and then to 300 K in a few ps. VASP, in r²SCAN+rVV10 without spin, then relaxed each glass's atoms and volume at 0 K. Springs kept the hot anions from pairing. So fast a quench leaves more disorder than a real glass has, and the composition may really crystallise or unmix.", "cell": "Number 6 of 6. One cell's values scatter about the glass's.", "atoms_in_the_cell": {"Hf": 24, "O": 66, "Si": 9}, "structure": {"method": "A learned potential's quench, last relaxed in r²SCAN+rVV10 by our DFT code.", "cubic_cell_side_angstrom": 10.653, "positions_angstrom": {"Hf": [[2.71, 2.7, 4.41], [5.09, 4.88, 1.7], [4.08, 10.5, 6.16], [2.49, 3.08, 0.8], [8.14, 3.35, 6.45], [8.6, 1.12, 8.61], [10.28, 5.52, 0.98], [1.92, 5.42, 9.19], [1.88, 10.61, 0.94], [4.44, 7.8, 0.42], [4.99, 1.01, 9.53], [9.24, 5.39, 4.05], [7.15, 8.82, 9.42], [3.93, 7.36, 7.77], [10.38, 8.47, 9.75], [7.2, 2.11, 1.75], [2.1, 5.71, 2.93], [7.5, 7.77, 1.7], [4.42, 3.43, 7.22], [4.66, 0.04, 2.48], [9.15, 7.47, 6.65], [0.98, 2.48, 7.8], [7.36, 0.55, 5.05], [4.62, 7.4, 4.49]], "O": [[5.95, 3.39, 2.82], [5.06, 8.73, 3.08], [9.79, 2.25, 7.16], [3.78, 8.49, 6.04], [1.96, 4.78, 4.95], [10.5, 1.59, 9.4], [10.52, 8.06, 7.83], [6.47, 0.74, 3.13], [3.79, 9.68, 0.74], [9.0, 9.81, 9.02], [10.56, 6.22, 5.57], [3.12, 1.35, 1.86], [3.08, 3.88, 2.71], [6.84, 3.81, 0.52], [7.53, 7.51, 7.85], [8.65, 9.37, 5.72], [5.49, 2.92, 9.08], [5.25, 5.55, 3.8], [2.55, 2.74, 6.45], [2.9, 0.96, 9.82], [5.34, 7.89, 9.19], [1.66, 0.51, 7.45], [10.54, 8.85, 3.87], [1.62, 4.94, 0.74], [8.36, 5.5, 6.91], [6.85, 2.55, 5.02], [1.42, 9.64, 9.72], [9.85, 3.78, 0.19], [3.73, 0.81, 4.39], [6.33, 9.01, 0.62], [0.82, 4.57, 7.47], [8.54, 7.26, 4.56], [5.85, 10.04, 5.67], [8.56, 1.44, 0.25], [0.83, 7.16, 2.05], [2.78, 7.12, 4.11], [7.43, 4.78, 4.6], [6.05, 6.53, 1.08], [2.08, 9.58, 2.65], [9.26, 0.9, 4.45], [0.09, 9.43, 1.16], [8.59, 7.83, 0.02], [4.58, 3.54, 5.15], [0.17, 4.87, 2.87], [0.89, 2.16, 3.88], [5.6, 1.17, 0.8], [6.63, 5.43, 9.08], [8.05, 9.23, 3.0], [4.14, 3.91, 0.29], [9.63, 3.53, 4.96], [3.64, 6.38, 1.68], [3.02, 7.1, 9.7], [3.66, 9.65, 8.24], [6.64, 0.08, 9.03], [0.21, 6.48, 9.92], [2.08, 6.64, 7.13], [7.59, 1.3, 6.9], [8.67, 6.1, 2.16], [0.71, 1.74, 1.06], [4.52, 1.35, 7.47], [1.91, 3.36, 9.42], [6.27, 4.29, 6.92], [9.01, 2.64, 2.6], [7.98, 3.15, 8.75], [3.73, 5.07, 8.12], [5.53, 6.65, 6.63]], "Si": [[6.76, 3.88, 9.55], [10.04, 2.18, 0.21], [8.98, 8.81, 4.23], [1.26, 5.56, 6.21], [6.01, 3.98, 4.38], [2.35, 10.48, 8.7], [6.8, 5.89, 7.47], [0.73, 8.7, 2.51], [9.92, 2.26, 3.92]]}}, "density": {"method": "The volume that VASP's r²SCAN+rVV10 gave after the learned potential's quench.", "known_error": "It was 4% from the measured density (root mean square) in 45 oxide glasses and dense films.", "g_per_cm3": 7.68}, "thermal_conductivity": {"method": "Calculated by the harmonic theory of Allen and Feldman, in r²SCAN+rVV10 without spin, by our plane-wave PAW DFT code. That relaxed the cell's atoms again at its volume, to 0.003 eV/Å, and found its force constants by perturbation theory, at 500 eV and Γ. They were interpolated to 4×4×4 wavevectors, with the long-ranged forces of the Born charges. A mode's diffusivity sums its couplings to the others by the heat flux, and we gave that sum's delta function a Gaussian's standard deviation of 1.3 meV, which is four spacings of the lower half of the modes. The modes have Bose–Einstein statistics, and the structure is frozen at every temperature. Anharmonicity, the long free paths of sound waves, any electrons' heat and a film's interfaces are left out.", "known_error": "It usually reads low, and it failed its check on films. For about 55 bulk oxide glasses at room temperature, it gave a median 0.8 of the measured value, and 0.65 to 1.1 for eight in ten. About a quarter of those were measured as diffusivities, which we multiplied by our own heat capacities. For 19 oxide and nitride films the median was 0.8 too, but that range was 0.5 to 1.6, and it predicted the changes between one laboratory's films no better than assuming none. In–Zn and In–Ga–Zn oxides read 0.45 to 0.75, and no oxide of Hf or Zr could be checked. Other temperatures are nearly unchecked, and the cold values can be much lower still, as Si₃N₄'s was at 100 K.", "at_300_k_w_per_m_k": 0.735, "along_x_y_and_z_at_300_k_w_per_m_k": [0.713, 0.73, 0.762], "by_temperature_w_per_m_k": {"100 K": 0.362, "150 K": 0.495, "200 K": 0.599, "250 K": 0.677, "300 K": 0.735, "400 K": 0.811, "500 K": 0.855, "600 K": 0.883}}, "dielectric_response": {"method": "Perturbation theory in r²SCAN+rVV10 by our DFT code, on a shifted 2×2×2 mesh, with the ions' part from the harmonic modes at Γ. One soft mode can dominate that part in a cell.", "known_error": "These weren't themselves checked against measurements. In 356 oxide cells both constants were a median 2% above those of a method in VASP, whose static constant erred by about 25% against measured oxides. That one was 1.6 to 1.8 times too high for five of nine films with much La or Zr, and only 0.4 to 0.6 of the four highest measured constants, those of Nb₂O₅, SrTa₂O₆, LaLuO₃ and a bismuth borate.", "electronic_dielectric_constant": 3.82, "static_dielectric_constant": 14.1, "mean_born_charges_e": {"Hf": 4.86, "O": -2.26, "Si": 3.58}}, "run_times": ["r²SCAN+rVV10 relaxation, perturbation theory with a field and Allen–Feldman sums in our DFT code (99 atoms): 1,181 s on 16 vCPUs (AMD EPYC)."]}